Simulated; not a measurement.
{"formula": "VFe4Ir15", "space_group": "P4/mmm", "property": "Bader charges", "method": {"name": "r²SCAN, with Bader's analysis of the density", "program": "our DFT code", "known_error": "In our tests on over 100 crystals, our DFT code's and VASP's mean charges of an element differed by 0.01 e in the median, and by about 0.3 e at most, in perchlorates, where our DFT code's match a calculation with all the electrons."}, "notes": ["Sites are numbered by element in the order of the structure's list, and are given only where an element's atoms differ by 0.05 e or more.", "A Bader charge is not an oxidation state: in a salt it's usually smaller, and in an alloy it also counts how the atoms share the space.", "Our own script averages the atoms' charges, and gives any maximum of the density on a bond between two like atoms of a non-metal or metalloid to those atoms.", "Electrons between the atoms, as in an electride, count as an atom's unless the density has a maximum there.", "The values leave out spin–orbit coupling.", "The remaining notes are on the crystal's structure and ground state.", "r²SCAN puts the magnetic metals Cr, Fe and Co too low in energy beside many of their compounds, so one that has been made can seem unstable, most of all where that element is among its competing phases.", "r²SCAN can give a metal moments that are too large, or that the real one lacks, and can choose the wrong order."], "structure": {"cell": {"a": 3.803, "c": 19.075}, "sites": [["V", "1a", 0, 0, 0], ["Fe", "2g", 0, 0, 0.2015], ["Fe", "2g", 0, 0, 0.4001], ["Ir", "1c", 0.5, 0.5, 0], ["Ir", "2e", 0, 0.5, 0.5], ["Ir", "2h", 0.5, 0.5, 0.1995], ["Ir", "2h", 0.5, 0.5, 0.4002], ["Ir", "4i", 0, 0.5, 0.0985], ["Ir", "4i", 0, 0.5, 0.2998]], "relaxed_in": "r²SCAN", "starting_structure": "a calculated one from the Alexandria database"}, "values": {"mean_charges_e": {"V": 1.42, "Fe": 0.91, "Ir": -0.34}, "charges_of_unlike_sites_e": {"Ir1": -0.41, "Ir2": -0.3, "Ir3": -0.33, "Ir4": -0.31, "Ir5": -0.38, "Ir6": -0.31}, "mean_basin_volumes_Å3": {"V": 8.3, "Fe": 9.0, "Ir": 15.4}}, "ground_state": {"method": "r²SCAN", "program": "our DFT code", "energy_above_hull_meV_per_atom": 21, "magnetic_order": "antiferromagnetic"}, "run_times": {"this_property": ["Our DFT code, r²SCAN single point with Bader charges (40 atoms, 264 k-points, spin-polarised): 5.8 min on 16 vCPUs (Intel Xeon)."]}}